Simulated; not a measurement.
{"formula": "LiFeO2", "space_group": "I4_1/amd", "property": "magnetic ground state among collinear orders", "method": {"name": "r²SCAN+U (U = 2.5 eV on Fe)", "program": "dft", "known_error": "On oxides and halides with a U in our tests, it told rightly whether a magnet has a net moment or is an antiferromagnet in 158 of 184, missed measured ordered moments by 0.3 μB on average, and gave an order to 10 of 11 that really have none. Its competing phases and elements may have used one too. Put on one zero, their energies agreed within 0.13 meV per atom in nine of ten, but about one magnetic run in fifty ended in another state."}, "notes": ["The moments are spins alone, and a site's is that within a sphere whose radius is about 0.4 of its atom's shortest bond.", "In our tests on oxides, the gap in r²SCAN with a U missed measured ones by 0.5 eV on average, and was about as often too wide as too narrow."], "caution": "Some of these results are doubtful; see the notes after them.", "structure": {"origin_choice": 2, "cell": {"a": 4.05, "c": 8.733}, "sites": [["Li", "4a", 0, 0.75, 0.125], ["Fe", "4b", 0, 0.25, 0.375], ["O", "8e", 0, 0.25, 0.1433]], "relaxed_in": "r²SCAN+U (U = 2.5 eV on Fe)", "starting_structure": "a calculated one from the Materials Project"}, "values": {"magnetic_order": "antiferromagnetic", "kind_of_order_is_decided_in_this_method": true, "net_moment_μB_per_formula_unit": 0.0, "site_moments_μB": {"Fe": [3.96, -3.96], "O": [0.1, -0.1]}, "list_of_orders": [{"order": "the ground state's order (spins opposed in half of the Fe–Fe pairs at 2.97 Å and all at 4.08 Å)", "energy_meV_per_magnetic_atom": -172}, {"order": "spins opposed in 1/4 of the Fe–Fe pairs at 2.97 Å and half at 4.08 Å", "energy_meV_per_magnetic_atom": -92}, {"order": "spins opposed in 3/4 of the Fe–Fe pairs at 2.97 Å and half at 4.08 Å", "energy_meV_per_magnetic_atom": -75}, {"order": "parallel spins", "energy_meV_per_magnetic_atom": 0}]}, "measured": ["The measured magnetic order is antiferromagnetic, from the magnetic susceptibility (Anderson et al., Journal of Physics and Chemistry of Solids, 1965).", "A real order can be non-collinear, or repeat over a longer distance than any of the few arrangements that are calculated."], "ground_state": {"method": "r²SCAN+U", "program": "dft", "energy_above_hull_meV_per_atom": 0}, "notes_on_the_results": {"notes": ["By their coarse meshes of k-points, the list's energies can be several meV off.", "Spins are opposed in half of the Fe–Fe pairs at 2.98 Å and in all at 4.05 Å. The spins form (110) layers 1.4 Å apart, two up and two down. The pairs that O bridges at over 140° are Fe–O–Fe at 4.05 Å (171°), all opposed.", "This is the lowest state found from seven collinear starts. The list's distances and energies, per Fe, are from rougher runs with fewer k-points, on the structure relaxed from parallel spins. With the two compared states relaxed and with the full k-points, this state lies 176 meV per Fe below parallel spins. The list leaves out further states, from +13.7 up."]}}